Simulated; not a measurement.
{"formula": "Ba4SrU3O12", "space_group": "C2", "property": "electric field gradients and quadrupole couplings", "method": {"name": "r²SCAN+U (U = 1 eV on uranium)", "program": "dft", "known_error": "In our tests on 74 crystals, none a known magnet or with a U, 83 quadrupole couplings lay typically 10% from the measured ones, but small ones can be far off, and in four salts with nearly degenerate d orbitals Fe's Mössbauer splittings were mostly 1.6 to 3 times too large."}, "notes": ["The gradients are for atoms at rest. Vzz is the tensor's principal value of largest size. A coupling is the size of eQVzz/h, for the isotope's tabulated quadrupole moment Q (Stone, IAEA, INDC(NDS)-0833, 2021). A site's number counts its element's sites in the structure's order.", "Spin–orbit coupling is left out, which can move the gradients at and beside U. In our tests it moved some heavy elements' by next to nothing, and Bi's in Bi₂Se₃ by over half.", "The gradients are those of the magnetic state, whose order, uneven filling of the orbitals or slight distortion can give a site a gradient or an asymmetry that the structure's symmetry forbids. Where it makes a site's atoms differ, the largest is given. An NQR line leaves out the hyperfine field of that order, which would split it.", "The remaining notes are on the crystal's structure and ground state.", "The ground state's moments on uranium are the spins alone, without the orbital moments that spin–orbit coupling brings. The real moments on uranium, and their order, may be quite different, or they may vanish.", "In our tests on UO₂, CeO₂ and CeF₃, the gap in r²SCAN+U was about 1 to 3 eV too narrow (against the measured gaps in Chen and Kaltsoyannis, J. Phys. Chem. C 126, 11426, 2022; Lukens et al., Chemical Science, 2023; and Itoh et al., Journal of Luminescence, 2009).", "With spin–orbit coupling a gap in r²SCAN+U is usually too narrow, so it needn't be nearer the real one than the gap without.", "r²SCAN+U can choose the wrong magnetic order, or give one to a crystal that really has none.", "With a U, an order of the f orbitals can distort a crystal far more than it really does."], "caution": "The crystal's structure or ground state is in some doubt; see the notes after the results.", "values": {"sites": {"Ba1": {"Vzz_1e21_V_per_m2": 27.0, "asymmetry": 0.02, "isotope": "137Ba", "quadrupole_coupling_size_MHz": 154, "highest_NQR_line_MHz": 77.1}, "Ba2": {"Vzz_1e21_V_per_m2": 5.41, "asymmetry": 0.2, "isotope": "137Ba", "quadrupole_coupling_size_MHz": 30.9, "highest_NQR_line_MHz": 15.6}, "Ba3": {"Vzz_1e21_V_per_m2": -11.6, "asymmetry": 0.58, "isotope": "137Ba", "quadrupole_coupling_size_MHz": 66.4, "highest_NQR_line_MHz": 35.0}, "Sr": {"Vzz_1e21_V_per_m2": -2.87, "asymmetry": 0.28, "isotope": "87Sr", "quadrupole_coupling_size_MHz": 21.2, "highest_NQR_line_MHz": 3.51}, "U1": {"Vzz_1e21_V_per_m2": null}, "U2": {"Vzz_1e21_V_per_m2": null}, "O1": {"Vzz_1e21_V_per_m2": -1.53, "asymmetry": 0.25, "Vzz_axis": "along b", "isotope": "17O", "quadrupole_coupling_size_MHz": 0.95, "highest_NQR_line_MHz": 0.282}, "O2": {"Vzz_1e21_V_per_m2": -1.37, "asymmetry": 0.53, "Vzz_axis": "along b", "isotope": "17O", "quadrupole_coupling_size_MHz": 0.848, "highest_NQR_line_MHz": 0.243}, "O3": {"Vzz_1e21_V_per_m2": -1.27, "asymmetry": 0.33, "Vzz_axis": "at 16° to its shortest bond (to U)", "isotope": "17O", "quadrupole_coupling_size_MHz": 0.784, "highest_NQR_line_MHz": 0.23}, "O4": {"Vzz_1e21_V_per_m2": -1.12, "asymmetry": 0.09, "Vzz_axis": "towards a neighbouring U", "isotope": "17O", "quadrupole_coupling_size_MHz": 0.693, "highest_NQR_line_MHz": 0.207}, "O5": {"Vzz_1e21_V_per_m2": -0.65, "asymmetry": 0.37, "Vzz_axis": "towards a neighbouring U", "isotope": "17O", "quadrupole_coupling_size_MHz": 0.4, "highest_NQR_line_MHz": 0.117}, "O6": {"Vzz_1e21_V_per_m2": -0.86, "asymmetry": 0.46, "Vzz_axis": "towards a neighbouring U", "isotope": "17O", "quadrupole_coupling_size_MHz": 0.533, "highest_NQR_line_MHz": 0.154}, "O7": {"Vzz_1e21_V_per_m2": -2.42, "asymmetry": 0.77, "Vzz_axis": "towards a neighbouring U", "isotope": "17O", "quadrupole_coupling_size_MHz": 1.5, "highest_NQR_line_MHz": 0.412}}}, "structure": {"cell": {"a": 8.794, "b": 12.624, "c": 7.665, "beta": 124.94}, "sites": [["Ba", "2a", 0, 0, 0], ["Ba", "2a", 0, 0.4988, 0], ["Ba", "4c", 0.2463, 0.2377, 0.4882], ["Sr", "2b", 0, 0.4958, 0.5], ["U", "2b", 0, 0.9995, 0.5], ["U", "4c", 0.249, 0.7501, 0.9998], ["O", "2a", 0, 0.2105, 0], ["O", "2a", 0, 0.7895, 0], ["O", "4c", 0.0896, 0.3618, 0.7701], ["O", "4c", 0.0935, 0.638, 0.7662], ["O", "4c", 0.1717, 0.1311, 0.7554], ["O", "4c", 0.1739, 0.8697, 0.7569], ["O", "4c", 0.1932, 0.0145, 0.4217]], "relaxed_in": "r²SCAN+U (U = 1 eV on uranium)", "starting_structure": "a calculated one from the Alexandria database"}, "ground_state": {"method": "r²SCAN+U", "program": "dft", "energy_above_hull_meV_per_atom": 0, "magnetic_order": "ferromagnetic", "kind_of_order_is_decided_in_this_method": false}, "notes_on_the_results": {"notes": ["In 10²¹ V/m², Vzz comes out as −20.0 (asymmetry 0.18) at U1 and +15.8 (asymmetry 0.62) at U2. That isn't given as a value, since the f shell may be partly filled, and this calculation can't be relied on for which of its orbitals are filled.", "By Löwdin's projections, O1's p orbital along the axis of Vzz holds 1.66 electrons, and the two across it 1.61 each on average; O2's p orbital along the axis of Vzz holds 1.65 electrons, and the two across it 1.61 each on average; O7's p orbital along the axis of Vzz holds 1.62 electrons, and the two across it 1.63 each on average. These counts move charge from anions to cations, so they compare only between sites with like neighbours, and to about 0.03 electron. In our tests an imbalance of under 0.2 electron followed the gradient poorly.", "The remaining notes are on the crystal's structure and ground state.", "The crystal's relaxation began in space group Im-3m with 20 atoms in the primitive cell, and didn't keep that symmetry.", "The magnetic order is undecided, since the lowest states are too close to rank with confidence.", "The gap depends on the order: in r²SCAN+U and on the same k-points, another state, with opposed spins and no net moment, has a gap that is 0.24 eV wider.", "The electrons with a U may settle in several states, and this is the lowest that a search found in this cell."]}, "run_times": {"this_property": ["r²SCAN+U single point with electric field gradients (40 atoms, 63 k-points, spin-polarised): 4.6 min on 16 vCPUs (Intel Xeon).", "r²SCAN+U single point (40 atoms, 63 k-points, spin-polarised): 7.7 min on 16 vCPUs (Intel Xeon).", "Together these used 3.3 vCPU-hours."]}}